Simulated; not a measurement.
{"series": "Core levels after adsorption of the compounds MCl4 on bare Ir(111)", "what_changes": "the central atom M", "about": "These values are gathered from the members' own records, and the series may have further members that aren't given here. A pair of members is compared in the methods that have both. The methods disagree on it if two put it in opposite orders, each by more than any stated margin, and it's otherwise too close to tell if one is within that margin. Signs are counted likewise. A percentage is null where the mean size is within the margin. Agreement between methods doesn't show that they're right.", "quantities": [{"quantity": "shift of the named atom's line from the free molecule's, in eV", "methods_and_checks": ["Plane-wave PAW DFT in VASP 6.6.1, as the difference of total energies with and without a core hole, corrected on a surface for the hole's periodic images. Each functional takes the same structure, which r²SCAN+rVV10 in our DFT code relaxed, mostly from a learned potential's proposal. Each element's binding energies are tied to one measured line, so the functionals' agreement on their size shows little, and it's their changes between members that test them. The runs have a frozen core, and on our test molecules r²SCAN's 2p shifts of Al, Si, P and S were on average 6 to 7% larger than all-electron PySCF's, by up to 0.6 eV, and some metals' were off by as large a share or more. A small shift whose initial- and final-state parts nearly cancel can be off by a larger one. A member with unlike atoms of an element gives the sort that its note names. Unless the quantity names an element, that atom can be of another element from one member to the next, as the one that binds comes first. Outside metals each face has its own zero, its vacuum level, so a change of binding energy between faces includes that of their potentials, and spectra wouldn't show it as it stands. Members can differ in their site and coverage, and their own records have the known errors."], "members": [{"member": "SiCl4", "note": "2p3/2 of Si in SiCl4, bonded to 4 Cl, and to Ir of the surface; counted from free SiCl4's Si bonded to 4 Cl; its sort is unchecked against measurements", "r²SCAN": -3.16, "RPBE": -3.16, "PBEsol": -2.92}, {"member": "TiCl4", "note": "2p3/2 of Ti in TiCl4, bonded to 4 Cl, and to 2 Ir of the surface; counted from free TiCl4's Ti bonded to 4 Cl; its own record has a doubt; its sort is unchecked against measurements. The runs have no spin, and for such a Ti cases with and without spin compare poorly.", "RPBE": -4.07, "PBEsol": -3.77}, {"member": "GeCl4", "note": "3d5/2 of Ge in GeCl4, bonded to 4 Cl, and to Ir of the surface; counted from free GeCl4's Ge bonded to 4 Cl; its own record has a doubt; its sort is unchecked against measurements", "r²SCAN": -3.64, "RPBE": -3.64, "PBEsol": -3.45}, {"member": "ZrCl4", "note": "3d5/2 of Zr in ZrCl4, bonded to 4 Cl, and to 2 Ir of the surface; counted from free ZrCl4's Zr bonded to 4 Cl; its sort is unchecked against measurements", "r²SCAN": -3.33, "RPBE": -3.33, "PBEsol": -3.07}, {"member": "SnCl4", "note": "3d5/2 of Sn in SnCl4, bonded to Ir of the surface; counted from free SnCl4's Sn bonded to 4 Cl; its own record has a doubt; its sort is unchecked against measurements", "r²SCAN": -4.2, "RPBE": -4.12, "PBEsol": -3.91}, {"member": "HfCl4", "note": "4f7/2 of Hf in HfCl4, bonded to 4 Cl, and to 2 Ir of the surface; counted from free HfCl4's Hf bonded to 4 Cl; its sort is unchecked against measurements", "r²SCAN": -3.02, "RPBE": -3.02, "PBEsol": -2.8}]}, {"quantity": "Cl 2p3/2 binding energy from the Fermi level, in eV", "methods_and_checks": ["Plane-wave PAW DFT in VASP 6.6.1, as the difference of total energies with and without a core hole, corrected on a surface for the hole's periodic images. Each functional takes the same structure, which r²SCAN+rVV10 in our DFT code relaxed, mostly from a learned potential's proposal. Each element's binding energies are tied to one measured line, so the functionals' agreement on their size shows little, and it's their changes between members that test them. The runs have a frozen core, and on our test molecules r²SCAN's 2p shifts of Al, Si, P and S were on average 6 to 7% larger than all-electron PySCF's, by up to 0.6 eV, and some metals' were off by as large a share or more. A small shift whose initial- and final-state parts nearly cancel can be off by a larger one. A member with unlike atoms of an element gives the sort that its note names. Unless the quantity names an element, that atom can be of another element from one member to the next, as the one that binds comes first. Outside metals each face has its own zero, its vacuum level, so a change of binding energy between faces includes that of their potentials, and spectra wouldn't show it as it stands. Members can differ in their site and coverage, and their own records have the known errors."], "members": [{"member": "SiCl4", "note": "2p3/2 of Cl in SiCl4, bonded to Si, and to Ir of the surface; its sort is unchecked against measurements", "r²SCAN": 198.33, "RPBE": 198.38, "PBEsol": 198.4}, {"member": "TiCl4", "note": "2p3/2 of Cl in TiCl4, bonded to Ti, and to Ir of the surface; its sort is unchecked against measurements", "r²SCAN": 198.15, "RPBE": 198.22, "PBEsol": 198.25}, {"member": "GeCl4", "note": "2p3/2 of Cl in GeCl4, bonded to Ge, and to Ir of the surface; its own record has a doubt; its sort is unchecked against measurements", "r²SCAN": 197.83, "RPBE": 197.91, "PBEsol": 197.93}, {"member": "ZrCl4", "note": "2p3/2 of Cl in ZrCl4, bonded to Zr, and to Ir of the surface; its sort is unchecked against measurements", "r²SCAN": 198.26, "RPBE": 198.32, "PBEsol": 198.34}, {"member": "SnCl4", "note": "2p3/2 of Cl in SnCl4, bonded to Ir of the surface; its own record has a doubt; its sort is unchecked against measurements", "r²SCAN": 197.47, "RPBE": 197.59, "PBEsol": 197.63}, {"member": "HfCl4", "note": "2p3/2 of Cl in HfCl4, bonded to Hf, and to Ir of the surface; its sort is unchecked against measurements", "r²SCAN": 198.34, "RPBE": 198.4, "PBEsol": 198.42}], "agreement": {"margin": 0.1, "all methods": {"on_each_member's_sign": {"agree": 6, "disagree": 0}, "on_each_pair's_order": {"agree": 11, "disagree": 0, "too_close_to_tell": 4}}, "RPBE against r²SCAN": {"on_each_member's_sign": {"agree": 6, "disagree": 0}, "on_each_pair's_order": {"agree": 11, "disagree": 0, "too_close_to_tell": 4}, "mean_difference": 0.0733, "mean_absolute_difference_as_percent_of_the_mean_size": 0.0, "mean_absolute_difference_in_changes_between_members_as_percent_of_their_mean_size": 7.0}, "PBEsol against r²SCAN": {"on_each_member's_sign": {"agree": 6, "disagree": 0}, "on_each_pair's_order": {"agree": 11, "disagree": 0, "too_close_to_tell": 4}, "mean_difference": 0.0983, "mean_absolute_difference_as_percent_of_the_mean_size": 0.0, "mean_absolute_difference_in_changes_between_members_as_percent_of_their_mean_size": 8.9}}}, {"quantity": "shift from the substrate's own line, of a surface atom that the species has changed, in eV", "methods_and_checks": ["Plane-wave PAW DFT in VASP 6.6.1, as the difference of total energies with and without a core hole, corrected on a surface for the hole's periodic images. Each functional takes the same structure, which r²SCAN+rVV10 in our DFT code relaxed, mostly from a learned potential's proposal. Each element's binding energies are tied to one measured line, so the functionals' agreement on their size shows little, and it's their changes between members that test them. The runs have a frozen core, and on our test molecules r²SCAN's 2p shifts of Al, Si, P and S were on average 6 to 7% larger than all-electron PySCF's, by up to 0.6 eV, and some metals' were off by as large a share or more. A small shift whose initial- and final-state parts nearly cancel can be off by a larger one. A member with unlike atoms of an element gives the sort that its note names. Unless the quantity names an element, that atom can be of another element from one member to the next, as the one that binds comes first. Outside metals each face has its own zero, its vacuum level, so a change of binding energy between faces includes that of their potentials, and spectra wouldn't show it as it stands. Members can differ in their site and coverage, and their own records have the known errors."], "members": [{"member": "SiCl4", "note": "4f7/2 of surface Ir bonded to 9 Ir, and to Si of the species; its sort is unchecked against measurements", "r²SCAN": -0.28, "RPBE": -0.29, "PBEsol": -0.3}, {"member": "TiCl4", "note": "4f7/2 of surface Ir bonded to 9 Ir, and to Ti of the species; its sort is unchecked against measurements", "r²SCAN": -0.33, "RPBE": -0.34, "PBEsol": -0.34}, {"member": "GeCl4", "note": "4f7/2 of surface Ir bonded to 9 Ir, and to Cl of the species; its own record has a doubt; its sort is unchecked against measurements", "r²SCAN": -0.18, "RPBE": -0.18, "PBEsol": -0.17}, {"member": "ZrCl4", "note": "4f7/2 of surface Ir bonded to 9 Ir, and to Cl and Zr of the species; its sort is unchecked against measurements", "r²SCAN": -0.29, "RPBE": -0.29, "PBEsol": -0.27}, {"member": "SnCl4", "note": "4f7/2 of surface Ir bonded to 9 Ir, and to Cl of the species; its own record has a doubt; its sort is unchecked against measurements", "r²SCAN": -0.16, "RPBE": -0.16, "PBEsol": -0.15}, {"member": "HfCl4", "note": "4f7/2 of surface Ir bonded to 9 Ir, and to Cl of the species; its sort is unchecked against measurements", "r²SCAN": -0.24, "RPBE": -0.24, "PBEsol": -0.23}], "agreement": {"margin": 0.1, "all methods": {"on_each_member's_sign": {"agree": 6, "disagree": 0}, "on_each_pair's_order": {"agree": 4, "disagree": 0, "too_close_to_tell": 11}}, "RPBE against r²SCAN": {"on_each_member's_sign": {"agree": 6, "disagree": 0}, "on_each_pair's_order": {"agree": 5, "disagree": 0, "too_close_to_tell": 10}, "mean_difference": -0.00333, "mean_absolute_difference_as_percent_of_the_mean_size": 1.4, "mean_absolute_difference_in_changes_between_members_as_percent_of_their_mean_size": null}, "PBEsol against r²SCAN": {"on_each_member's_sign": {"agree": 6, "disagree": 0}, "on_each_pair's_order": {"agree": 4, "disagree": 0, "too_close_to_tell": 11}, "mean_difference": 0.00333, "mean_absolute_difference_as_percent_of_the_mean_size": 5.4, "mean_absolute_difference_in_changes_between_members_as_percent_of_their_mean_size": null}}}]}